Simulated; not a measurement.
{"formula": "CaMnO3", "space_group": "Cmcm", "property": "relaxed structure and formation energy", "method": {"name": "r²SCAN+U (U = 1.7 eV on Mn)", "program": "dft", "known_error": "On oxides and halides with a U in our tests, it missed measured formation enthalpies by 0.03 eV per atom and volumes by 1% on average. Its competing phases and elements may have used any of our builds. Put on one zero, their energies agreed within 0.13 meV per atom in nine of ten, but about one magnetic run in fifty ended in another state."}, "notes": ["A learned potential took the relaxation's first steps, and DFT finished it. No distortion of lower symmetry was looked for, except any that an order of spins or orbitals brings, so the crystal may be unstable against one.", "The hull is built from a list of measured and predicted phases of these elements, in the same method. Most of those were relaxed by a learned potential and then loosely by DFT, which in a few left the potential's cell as it was.", "The energies of the metals with a U, and of O₂, F₂ and Cl₂, each have a shift that is fitted to measured formation enthalpies.", "A label such as Ca1 counts that element's sites, in the structure's order.", "The formation energy is relative to fcc Ca, Mn's fitted energy and O₂'s fitted energy.", "Its gap is called direct or indirect in the zone of the magnetic cell, which is twice as large as the crystal's primitive cell and folds its bands.", "In our tests on oxides, the gap in r²SCAN with a U missed measured ones by 0.5 eV on average, and was about as often too wide as too narrow.", "r²SCAN+U can choose the wrong magnetic order, or give one to a crystal that really has none."], "values": {"formation_energy_eV_per_atom": -2.534, "energy_above_hull_meV_per_atom": 21, "band_gap_eV": 1.03, "gap_is_direct": true, "least_direct_gap_eV": 1.03, "density_g_per_cm3": 4.61, "volume_Å3_per_atom": 10.31, "magnetic_order": "antiferromagnetic", "kind_of_order_is_decided_in_this_method": true, "net_moment_μB_per_formula_unit": 0.0, "dimensions_of_bonding": 3, "is_polar": false, "nearest_neighbours_Å": {"Mn–O": 1.89, "Ca–O": 2.3}, "neighbours": {"Ca1": "10 O at 2.42 to 2.78 Å [2 more O at 3.13 Å]", "Ca2": "12 O (4 at 2.30 to 2.33 and 8 at 2.62 to 2.94 Å) [distorted CaO₁₂ cuboctahedron]", "Mn": "6 O (4 at 1.89 and 2 at 1.90 Å) [MnO₆ octahedron]", "O1": "2 Mn at 1.89 Å (161° apart) and 4 Ca (2 at 2.42 and 2 at 2.85 Å)", "O2": "2 Mn at 1.90 Å (154° apart) and 3 Ca (1 at 2.30, 1 at 2.58 and 1 at 2.62 Å)", "O3": "2 Mn at 1.89 Å (161° apart) and 4 Ca at 2.33 to 2.94 Å"}, "shortest_distances_of_other_pairs_Å": {"Ca–Mn": 3.16, "Ca–Ca": 3.7, "Mn–Mn": 3.7}, "lowest_mixture_of_other_formulas": [{"formula": "Ca2Mn3O8", "space_group": "C2/m", "share_of_atoms": 0.65, "formation_energy_eV_per_atom": -2.432, "structure_is_from": "the Materials Project"}, {"formula": "Ca2MnO4", "space_group": "I4_1/acd", "share_of_atoms": 0.35, "formation_energy_eV_per_atom": -2.784, "structure_is_from": "the Materials Project"}], "energy_above_that_mixture_meV_per_atom": 21}, "measured": ["Measured on CaMnO3 (Pnma): band gap 1.55 eV (onset of optical conductivity).", "Measured on CaMnO3 (Pnma): formation enthalpy -1238 kJ/mol (powder).", "Measured on CaMnO3 (Pnma): formation enthalpy -1238 kJ/mol, or -2.566 eV/atom (powder).", "Measured on CaMnO3 (Pnma): optical gap 1.55 eV (at room temperature, from the onset of optical conductivity)."], "structure": {"cell": {"a": 7.403, "b": 7.466, "c": 7.461}, "sites": [["Ca", "4c", 0, 0.0133, 0.25], ["Ca", "4c", 0, 0.5148, 0.25], ["Mn", "8d", 0.25, 0.25, 0], ["O", "8e", 0.2088, 0, 0], ["O", "8f", 0, 0.2891, 0.0409], ["O", "8g", 0.208, 0.7483, 0.25]], "relaxed_in": "r²SCAN+U (U = 1.7 eV on Mn)", "before_relaxation": {"source": "a calculated one from the Open Quantum Materials Database", "space_group": "Cmcm", "cell": {"a": 7.439, "b": 7.513, "c": 7.522}, "sites": [["Ca", "4c", 0, 0.0138, 0.25], ["Ca", "4c", 0, 0.5163, 0.25], ["Mn", "8d", 0.25, 0.25, 0], ["O", "8e", 0.2015, 0, 0], ["O", "8f", 0, 0.2939, 0.0439], ["O", "8g", 0.2028, 0.7479, 0.25]]}}, "notes_on_the_results": {"notes": ["Through its 10 O, Ca1 shares faces with 3 Ca and 4 Mn, edges with 3 Ca and 4 Mn, and corners with 10 Ca. Through its 12 O, Ca2 shares faces with 5 Ca and 8 Mn, an edge with 1 Ca, and corners with 10 Ca. Through its 6 O, Mn shares faces with 6 Ca, edges with 2 Ca, and corners with 6 Mn (Mn–O–Mn 154 to 161°).", "Another structure of this formula, one from the Materials Project in space group Pnma, lies 9 meV per atom below the crystal. That structure has a formation energy of −2.542 eV per atom and 10.4 Å³ per atom, and is listed with 20 atoms in its primitive cell. On its own mesh of k-points, that structure's gap is 1.5 eV in r²SCAN+U (a full calculation may find another magnetic order, and a gap that differs by about 1 eV). The Materials Project or the COD lists a sample in that space group.", "Occupations of the d shells' natural orbitals, out of 1 for each spin, with U = 1.7 eV on Mn: Mn, majority 0.99 × 3, 0.47, 0.45 and minority 0.32, 0.31, 0.16 × 2, 0.15."]}, "run_times": {"relaxation_and_ground_state": ["The learned potential PET-OMat, first guess at the structure, which DFT may not use (20 atoms): 8 s on 4 vCPUs (Intel Xeon).", "r²SCAN+U single point, 5 runs (20 atoms): from 18 s (96 k-points, light settings) to 26 s (100 k-points, spin-polarised, light settings) on 4 vCPUs (Intel Xeon), summing to 1.9 min.", "r²SCAN+U single point, 15 runs (spin-polarised): from 6 s (20 atoms, 96 k-points, light settings) to 38 s (40 atoms, 96 k-points) on 16 vCPUs, summing to 4.3 min.", "r²SCAN+U relaxation, 2 runs (spin-polarised, 5 steps): 11 s (40 atoms, 3×3×3 k-mesh) and 14 s (20 atoms, 96 k-points) on 16 vCPUs.", "r²SCAN+U single point with band energies, 2 runs (40 atoms, 96 k-points, spin-polarised): 30 s (bands at 35 k-points) and 32 s (bands at 4 k-points) on 16 vCPUs.", "Together these used 1.7 vCPU-hours."]}}